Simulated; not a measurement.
{"formula": "Ba6Er2Ga4O15", "space_group": "P2/c", "property": "electric field gradients and quadrupole couplings", "method": {"name": "r²SCAN", "program": "our DFT code", "known_error": "In our tests on 74 crystals, 83 quadrupole couplings of various elements lay typically 10% from the measured ones, and within 25% four times in five, though small ones can be far off."}, "notes": ["The gradients are for atoms at rest. Vzz is the tensor's principal value of largest size. A coupling is the size of eQVzz/h, for the isotope's tabulated quadrupole moment Q (Stone, IAEA, INDC(NDS)-0833, 2021). A site's number counts its element's sites in the structure's order.", "Any hyperfine field from the 4f moments of Er is left out.", "The remaining notes are on the crystal's structure and ground state.", "Er is calculated as trivalent, with its 4f electrons held in the core, so their moment and levels are left out. Its PAW file is pslibrary's, regenerated with an added f projector that was set by agreement with VASP.", "The gap in r²SCAN is usually too narrow, but the 4f levels that are left out, above all Pr's and Tb's, can really lie inside a wide gap, and make the real one narrower still."], "structure": {"cell": {"a": 7.919, "b": 5.956, "c": 18.426, "beta": 91.33}, "sites": [["Ba", "2e", 0, 0.2226, 0.25], ["Ba", "2f", 0.5, 0.1747, 0.25], ["Ba", "4g", 0.0258, 0.25, 0.5898], ["Ba", "4g", 0.4997, 0.254, 0.9212], ["Er", "4g", 0.2468, 0.2485, 0.4104], ["Ga", "4g", 0.23, 0.2716, 0.767], ["Ga", "4g", 0.2452, 0.2459, 0.0579], ["O", "2e", 0, 0.6951, 0.25], ["O", "4g", 0.046, 0.2661, 0.1083], ["O", "4g", 0.2323, 0.0125, 0.5014], ["O", "4g", 0.2329, 0.4856, 0.992], ["O", "4g", 0.2467, 0.045, 0.8365], ["O", "4g", 0.2781, 0.461, 0.3117], ["O", "4g", 0.3118, 0.1659, 0.683], ["O", "4g", 0.4687, 0.2538, 0.0899]], "relaxed_in": "r²SCAN", "starting_structure": "a calculated one from the Materials Project"}, "values": {"sites": {"Ba1": {"Vzz_1e21_V_per_m2": -16.6, "asymmetry": 0.71, "isotope": "137Ba", "quadrupole_coupling_size_MHz": 94.5, "highest_NQR_line_MHz": 51.1}, "Ba2": {"Vzz_1e21_V_per_m2": 11.7, "asymmetry": 0.61, "isotope": "137Ba", "quadrupole_coupling_size_MHz": 66.5, "highest_NQR_line_MHz": 35.3}, "Ba3": {"Vzz_1e21_V_per_m2": 3.13, "asymmetry": 0.21, "isotope": "137Ba", "quadrupole_coupling_size_MHz": 17.8, "highest_NQR_line_MHz": 8.99}, "Ba4": {"Vzz_1e21_V_per_m2": -10.4, "asymmetry": 0.21, "isotope": "137Ba", "quadrupole_coupling_size_MHz": 59.2, "highest_NQR_line_MHz": 29.8}, "Er": {"Vzz_1e21_V_per_m2": null}, "Ga1": {"Vzz_1e21_V_per_m2": -7.59, "asymmetry": 0.45, "Vzz_axis": "at 18° to its shortest bond (to O)", "isotope": "69Ga", "quadrupole_coupling_size_MHz": 31.4, "highest_NQR_line_MHz": 16.2}, "Ga2": {"Vzz_1e21_V_per_m2": -5.55, "asymmetry": 0.56, "Vzz_axis": "at 24° to its shortest bond (to O)", "isotope": "69Ga", "quadrupole_coupling_size_MHz": 22.9, "highest_NQR_line_MHz": 12.1}, "O1": {"Vzz_1e21_V_per_m2": 7.2, "asymmetry": 0.0, "isotope": "17O", "quadrupole_coupling_size_MHz": 4.45, "highest_NQR_line_MHz": 1.34}, "O2": {"Vzz_1e21_V_per_m2": 6.61, "asymmetry": 0.26, "isotope": "17O", "quadrupole_coupling_size_MHz": 4.09, "highest_NQR_line_MHz": 1.21}, "O3": {"Vzz_1e21_V_per_m2": 3.95, "asymmetry": 0.15, "isotope": "17O", "quadrupole_coupling_size_MHz": 2.44, "highest_NQR_line_MHz": 0.73}, "O4": {"Vzz_1e21_V_per_m2": 3.87, "asymmetry": 0.38, "isotope": "17O", "quadrupole_coupling_size_MHz": 2.4, "highest_NQR_line_MHz": 0.7}, "O5": {"Vzz_1e21_V_per_m2": 4.31, "asymmetry": 0.14, "isotope": "17O", "quadrupole_coupling_size_MHz": 2.67, "highest_NQR_line_MHz": 0.798}, "O6": {"Vzz_1e21_V_per_m2": 5.27, "asymmetry": 0.34, "isotope": "17O", "quadrupole_coupling_size_MHz": 3.26, "highest_NQR_line_MHz": 0.958}, "O7": {"Vzz_1e21_V_per_m2": 5.73, "asymmetry": 0.06, "isotope": "17O", "quadrupole_coupling_size_MHz": 3.55, "highest_NQR_line_MHz": 1.06}, "O8": {"Vzz_1e21_V_per_m2": 6.09, "asymmetry": 0.06, "isotope": "17O", "quadrupole_coupling_size_MHz": 3.77, "highest_NQR_line_MHz": 1.13}}}, "ground_state": {"method": "r²SCAN", "program": "our DFT code", "energy_above_hull_meV_per_atom": 0, "magnetic_order_without_4f_moments": "none"}, "notes_on_the_results": {"notes": ["In 10²¹ V/m², Vzz comes out as +12.9 (asymmetry 0.68) at Er. That isn't given as a value, since the 4f electrons are frozen as a round shell, which leaves out their own gradient.", "By Löwdin's projections, Ga1's p orbital along the axis of Vzz holds 0.48 electrons, and the two across it 0.45 each on average; Ga2's p orbital along the axis of Vzz holds 0.48 electrons, and the two across it 0.45 each on average. These counts move charge from anions to cations, so they compare only between sites with like neighbours, and to about 0.03 electron. In our tests an imbalance of under 0.2 electron followed the gradient poorly."]}, "run_times": {"this_property": ["Our DFT code, r²SCAN single point with electric field gradients (54 atoms, 48 k-points): 45 s on 16 vCPUs (AMD EPYC).", "Our DFT code, r²SCAN single point (54 atoms, 48 k-points): 79 s on 16 vCPUs (AMD EPYC).", "Together these used 33 vCPU-minutes."]}}